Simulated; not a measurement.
{"material": "amorphous SiO₂/largely crystalline HfO₂ with an oxide layer of 75% Sc and 25% Nb", "family": "dipole layers between amorphous silica and largely crystalline hafnia", "design": {"dopant": "Sc", "codopant": "Nb", "share": 25}, "added_cations_1e14_per_cm2": {"Nb": 1.81, "Sc": 5.44}, "method": "Learned potentials made this structure. NEP89 quenched the two films, and PET-MAD relaxed them, and then, with every mass set to 25 u, melted the middle of the stack at 5000 K, held it at 3200 K for 4.5 ps, cooled it to 1400 K in 9 ps and then to 100 K, and relaxed it. r²SCAN at 500 eV (PAW, Γ point, dipole correction) then relaxed it for up to 12 steps, towards 0.12 eV/Å. Atoms tagged 0 stayed where the potentials put them, and those tagged 2 moved as one body. The undoped stacks' and crystalline oxides' values were calculated beforehand in the DFT code, with the same PAW files. A threshold shift is the vacuum step of a blank, which is the same stack with a layer of HfO₂, less this stack's.", "check_against_measurements": "This method missed its check: for six elements, differences between mean shifts were 0.32 V off, where 0.25 was allowed and predicting no change gives 0.44. That supports a large change's direction, and not its size. The other quantities are unchecked. No measured shift was compared for Nb. Measured with Sc alone, in other stacks: −0.05 V for a whole film of its oxide, with fixed charge taken out (Adachi et al., ECS Transactions 11(4), 157, 2007).", "limits": "There is no silicon channel, gate metal or fixed charge, and the layer was put at the interface by hand. The potentials have no explicit long-range electrostatics. PET-MAD's energies favour large dipoles more than r²SCAN's do, so it probably exaggerates differences between layers. The slab's free faces can set its gap. The melt's height is fixed by an assumed volume for each oxide, which the added thickness mostly repeats.", "note": "This is one small glass. Its step scatters from glass to glass by 0.6 to 1.2 V, depending on the layer, so only the mean of many is a prediction. A state's shares are as the DFT code divides it among the atoms, and another division would give other shares.", "zero_of_the_shifts": "The blank only adds HfO₂ to HfO₂, which should shift nothing, yet its vacuum step lies 0.26 ± 0.05 V from that of the stack with no layer, for an unknown cause. So the zero of these shifts is unsure by about that much, and those from the blank were mostly more negative than the measured ones. This layer's mean shift is negative from the blank and positive from the stack with no layer, so the calculation doesn't show which way it moves a threshold.", "threshold_shift_of_all_cells_V": {"mean": -0.209, "standard_error": 0.058, "cells": 128, "mean_from_the_stack_with_no_layer": 0.055}, "r2SCAN": {"vacuum_step_hafnia_less_silica_eV": -1.286, "slab_gap_eV": 3.159, "highest_filled_state_shares": {"Si": 0.0, "O": 0.96, "Hf": 0.04, "Sc": 0.0, "Nb": 0.0}, "lowest_empty_state_shares": {"Si": 0.01, "O": 0.34, "Hf": 0.11, "Sc": 0.02, "Nb": 0.51}, "threshold_shift_V": -0.566, "largest_force_left_eV_per_angstrom": 0.079, "dopants": {"Nb": {"effective_coordination_number": 4.74, "oxygen_bond_angstrom": 1.932, "share_of_its_oxygens_on_Si": 0.18, "share_of_its_oxygens_on_Hf": 0.82}, "Sc": {"effective_coordination_number": 4.81, "oxygen_bond_angstrom": 2.066, "share_of_its_oxygens_on_Si": 0.36, "share_of_its_oxygens_on_Hf": 0.64}}, "Si_O_Si_bridges": 41, "oxygens_on_one_Si": 14, "O_O_bonds": 0}, "structure_from_the_learned_potentials": {"cell_angstrom": [10.5, 10.5, 29.0], "elements": "Si Si Si O O O O O Si O O O O O O O O O Si O Si O O O Si O O O O O Si O Si O O Si Si O Si Si Si O O O Si O O O Si O O Si O Si Si O O O O O O O O Si O O O Si Si O Si Si Hf O O Hf Hf O Hf O O O O O O Hf O Hf O Hf Hf O O Hf Hf O O O O Hf O O Hf O O O O Hf Hf Hf O Hf O O O O O Hf O O O O O Hf O Hf Hf O Hf O O O Hf O Hf O O O O O Hf O O O O Sc O Nb Sc Sc O O O Sc O O O Nb O Sc O O O O Sc O", "tags": "1010001100100101101101001010101101011000111101100110110100011001010110001221222122211212222212121222111211211122111121211121212211112222212111211111111111111111111111", "positions_angstrom": [[3.549, 10.365, 17.696], [5.356, 6.507, 5.908], [5.502, 1.606, 9.267], [4.18, 5.397, 5.747], [1.628, 4.806, 5.675], [1.114, 8.47, 7.842], [4.653, 2.315, 10.452], [5.125, 3.165, 12.909], [8.049, 5.33, 6.12], [6.78, 2.412, 8.573], [1.25, 10.364, 12.665], [6.089, 2.103, 6.056], [2.906, 4.525, 7.971], [1.72, 1.383, 14.932], [0.042, 10.028, 6.043], [6.749, 5.6, 11.09], [1.788, 5.611, 10.087], [6.75, 5.894, 5.314], [3.101, 5.572, 9.173], [2.104, 7.513, 16.468], [1.043, 8.726, 6.25], [5.56, 7.745, 9.827], [2.514, 9.02, 5.69], [9.442, 9.755, 8.376], [0.56, 1.67, 9.588], [4.476, 9.098, 7.594], [3.041, 9.011, 11.361], [7.927, 3.803, 6.628], [4.487, 9.537, 16.622], [8.487, 1.21, 6.825], [8.321, 5.231, 11.228], [0.364, 2.325, 12.934], [0.017, 8.71, 9.0], [9.71, 1.274, 10.373], [3.513, 2.834, 6.034], [1.603, 1.347, 13.304], [6.57, 10.283, 11.397], [0.571, 7.324, 5.589], [4.574, 1.642, 6.407], [4.758, 7.742, 8.428], [3.985, 2.752, 11.882], [1.786, 0.652, 10.101], [5.366, 9.676, 12.314], [6.076, 0.227, 9.914], [0.358, 5.767, 6.028], [0.958, 3.17, 10.045], [0.5, 8.991, 10.572], [5.62, 6.753, 7.49], [9.351, 6.058, 8.554], [8.444, 2.708, 14.336], [8.935, 5.032, 9.723], [4.083, 9.208, 6.013], [4.469, 5.321, 10.02], [1.479, 4.35, 11.067], [9.804, 0.37, 7.247], [9.637, 7.417, 9.35], [4.896, 7.964, 5.289], [0.142, 5.61, 7.649], [4.504, 1.344, 8.012], [9.229, 10.407, 13.312], [2.917, 3.917, 11.649], [0.369, 1.413, 7.952], [4.37, 0.25, 5.589], [5.41, 6.399, 10.784], [9.456, 5.36, 5.293], [0.61, 4.915, 12.268], [3.315, 7.041, 8.594], [1.734, 9.936, 11.172], [4.202, 8.556, 12.432], [8.207, 6.273, 7.44], [3.06, 4.377, 6.348], [7.349, 2.369, 7.036], [7.866, 6.789, 16.04], [9.88, 5.219, 23.655], [6.383, 8.026, 23.71], [9.094, 9.126, 18.022], [1.134, 9.177, 23.279], [9.882, 10.469, 23.656], [8.131, 3.926, 23.284], [1.014, 2.579, 18.698], [1.132, 7.707, 21.889], [1.13, 5.182, 21.697], [2.881, 5.219, 23.651], [8.775, 7.171, 17.904], [9.957, 2.45, 16.622], [2.882, 1.343, 22.181], [5.189, 4.058, 18.472], [8.134, 9.176, 23.284], [6.379, 2.776, 23.711], [6.381, 1.34, 22.186], [1.131, 3.927, 23.279], [8.129, 2.455, 21.897], [7.437, 8.93, 16.585], [2.883, 6.593, 22.181], [1.105, 4.395, 19.681], [4.64, 10.432, 21.698], [3.733, 8.467, 13.977], [2.883, 8.029, 23.706], [4.637, 5.183, 21.699], [4.632, 3.926, 23.281], [1.207, 5.628, 18.094], [3.7, 5.641, 15.27], [1.957, 7.628, 18.525], [8.132, 7.706, 21.895], [6.32, 1.872, 20.112], [8.886, 5.257, 15.21], [8.131, 5.18, 21.701], [4.08, 7.62, 15.709], [6.408, 0.191, 17.12], [4.497, 5.611, 19.53], [4.634, 7.707, 21.893], [9.88, 1.34, 22.184], [9.998, 6.101, 20.07], [3.046, 9.327, 18.823], [6.219, 3.42, 15.573], [7.36, 5.163, 17.299], [8.131, 10.43, 21.701], [8.116, 1.886, 19.376], [6.381, 5.217, 23.658], [9.862, 1.074, 20.026], [2.781, 6.686, 20.068], [2.764, 3.584, 16.889], [1.13, 10.432, 21.697], [1.231, 0.566, 19.449], [9.885, 8.028, 23.707], [2.02, 5.324, 16.223], [4.636, 9.177, 23.282], [1.13, 2.456, 21.89], [8.184, 3.49, 16.197], [6.903, 0.474, 15.143], [0.882, 4.071, 15.252], [8.836, 3.74, 19.126], [6.383, 6.59, 22.185], [4.632, 2.457, 21.892], [9.881, 6.592, 22.183], [6.382, 10.467, 23.66], [2.883, 10.469, 23.65], [7.421, 1.94, 17.449], [2.88, 2.779, 23.705], [4.084, 6.52, 17.771], [8.223, 5.609, 19.347], [2.907, 1.294, 20.11], [9.882, 2.778, 23.708], [0.451, 9.07, 18.847], [4.721, 7.049, 12.099], [5.26, 4.833, 16.564], [5.942, 6.751, 15.696], [8.54, 9.891, 14.912], [9.213, 8.36, 12.163], [9.039, 1.783, 12.093], [4.703, 0.977, 18.044], [3.062, 1.59, 12.616], [6.393, 6.292, 19.978], [6.494, 2.261, 13.881], [9.757, 10.034, 16.344], [8.561, 3.83, 12.02], [2.125, 0.65, 17.426], [1.29, 2.382, 16.52], [8.565, 8.081, 14.379], [4.463, 2.48, 19.56], [7.74, 9.175, 11.331], [7.076, 1.127, 12.2], [3.041, 4.079, 19.874], [7.684, 10.311, 18.723], [9.971, 4.203, 13.641], [8.944, 6.464, 12.079]]}, "structure_after_r2SCAN": {"cell_angstrom": [10.5, 10.5, 29.0], "elements": "Si Si Si O O O O O Si O O O O O O O O O Si O Si O O O Si O O O O O Si O Si O O Si Si O Si Si Si O O O Si O O O Si O O Si O Si Si O O O O O O O O Si O O O Si Si O Si Si Hf O O Hf Hf O Hf O O O O O O Hf O Hf O Hf Hf O O Hf Hf O O O O Hf O O Hf O O O O Hf Hf Hf O Hf O O O O O Hf O O O O O Hf O Hf Hf O Hf O O O Hf O Hf O O O O O Hf O O O O Sc O Nb Sc Sc O O O Sc O O O Nb O Sc O O O O Sc O", "tags": "1010001100100101101101001010101101011000111101100110110100011001010110001221222122211212222212121222111211211122111121211121212211112222212111211111111111111111111111", "positions_angstrom": [[3.653, 10.217, 17.547], [5.356, 6.507, 5.908], [5.526, 1.576, 9.246], [4.18, 5.397, 5.747], [1.628, 4.806, 5.675], [1.114, 8.47, 7.842], [4.715, 2.287, 10.439], [5.201, 3.11, 12.888], [8.049, 5.33, 6.12], [6.78, 2.412, 8.573], [1.373, 10.28, 12.607], [6.089, 2.103, 6.056], [2.906, 4.525, 7.971], [1.854, 1.249, 14.859], [0.042, 10.028, 6.043], [6.793, 5.529, 11.025], [1.827, 5.586, 10.102], [6.75, 5.894, 5.314], [3.121, 5.565, 9.163], [2.21, 7.368, 16.317], [1.043, 8.726, 6.25], [5.576, 7.71, 9.817], [2.514, 9.02, 5.69], [9.442, 9.755, 8.376], [0.635, 1.627, 9.569], [4.476, 9.098, 7.594], [3.115, 8.926, 11.239], [7.927, 3.803, 6.628], [4.593, 9.382, 16.483], [8.487, 1.21, 6.825], [8.355, 5.13, 11.185], [0.452, 2.22, 12.884], [0.017, 8.71, 9.0], [9.81, 1.196, 10.366], [3.513, 2.834, 6.034], [1.704, 1.26, 13.241], [6.623, 10.191, 11.301], [0.571, 7.324, 5.589], [4.574, 1.642, 6.407], [4.758, 7.742, 8.428], [4.056, 2.718, 11.86], [1.86, 0.583, 10.03], [5.428, 9.589, 12.229], [6.096, 0.171, 9.841], [0.358, 5.767, 6.028], [1.054, 3.116, 10.031], [0.539, 8.954, 10.554], [5.62, 6.753, 7.49], [9.351, 6.058, 8.554], [8.531, 2.551, 14.262], [8.976, 4.978, 9.68], [4.083, 9.208, 6.013], [4.504, 5.28, 9.967], [1.551, 4.298, 11.054], [9.804, 0.37, 7.247], [9.63, 7.417, 9.361], [4.896, 7.964, 5.289], [0.142, 5.61, 7.649], [4.504, 1.344, 8.012], [9.33, 10.245, 13.186], [2.989, 3.887, 11.653], [0.369, 1.413, 7.952], [4.37, 0.25, 5.589], [5.456, 6.335, 10.739], [9.456, 5.36, 5.293], [0.662, 4.836, 12.248], [3.315, 7.041, 8.594], [1.816, 9.871, 11.105], [4.256, 8.483, 12.337], [8.207, 6.273, 7.44], [3.06, 4.377, 6.348], [7.349, 2.369, 7.036], [7.944, 6.658, 15.898], [9.991, 5.08, 23.488], [6.494, 7.887, 23.544], [9.204, 8.968, 17.886], [1.244, 9.038, 23.113], [9.993, 10.33, 23.489], [8.241, 3.787, 23.117], [1.145, 2.444, 18.559], [1.243, 7.568, 21.722], [1.241, 5.044, 21.53], [2.991, 5.08, 23.484], [8.904, 7.013, 17.742], [10.052, 2.314, 16.522], [2.993, 1.204, 22.014], [5.294, 3.925, 18.325], [8.244, 9.037, 23.117], [6.489, 2.637, 23.544], [6.492, 1.201, 22.019], [1.242, 3.788, 23.112], [8.24, 2.316, 21.731], [7.55, 8.775, 16.458], [2.993, 6.454, 22.014], [1.241, 4.268, 19.533], [4.751, 10.293, 21.531], [3.746, 8.414, 13.866], [2.993, 7.89, 23.539], [4.748, 5.044, 21.532], [4.743, 3.788, 23.114], [1.34, 5.484, 17.94], [3.799, 5.516, 15.108], [2.061, 7.482, 18.367], [8.243, 7.567, 21.728], [6.42, 1.702, 19.95], [8.964, 5.113, 15.108], [8.242, 5.041, 21.534], [4.169, 7.496, 15.542], [6.508, 0.024, 16.994], [4.613, 5.482, 19.369], [4.745, 7.568, 21.726], [9.99, 1.202, 22.017], [10.11, 5.936, 19.896], [3.169, 9.167, 18.673], [6.312, 3.268, 15.488], [7.415, 5.049, 17.162], [8.242, 10.292, 21.534], [8.215, 1.71, 19.227], [6.492, 5.078, 23.491], [9.983, 0.934, 19.858], [2.883, 6.54, 19.91], [2.87, 3.469, 16.742], [1.241, 10.293, 21.53], [1.345, 0.409, 19.307], [9.996, 7.889, 23.54], [2.121, 5.193, 16.059], [4.746, 9.038, 23.115], [1.24, 2.317, 21.723], [8.262, 3.355, 16.124], [6.981, 0.307, 15.019], [0.949, 3.928, 15.152], [8.875, 3.583, 18.924], [6.494, 6.451, 22.018], [4.743, 2.318, 21.725], [9.992, 6.453, 22.016], [6.493, 10.328, 23.493], [2.994, 10.33, 23.483], [7.516, 1.766, 17.306], [2.99, 2.64, 23.538], [4.198, 6.386, 17.614], [8.321, 5.465, 19.183], [3.021, 1.15, 19.95], [9.993, 2.639, 23.542], [0.561, 8.921, 18.696], [4.777, 6.963, 12.069], [5.336, 4.718, 16.412], [6.026, 6.636, 15.535], [8.627, 9.745, 14.787], [9.259, 8.248, 12.026], [9.112, 1.664, 12.073], [4.798, 0.839, 17.884], [3.151, 1.53, 12.552], [6.509, 6.168, 19.823], [6.567, 2.138, 13.806], [9.857, 9.876, 16.213], [8.598, 3.722, 11.961], [2.226, 0.496, 17.291], [1.385, 2.261, 16.42], [8.636, 7.945, 14.242], [4.572, 2.336, 19.39], [7.786, 9.082, 11.201], [7.15, 1.013, 12.119], [3.16, 3.943, 19.722], [7.789, 10.148, 18.586], [10.014, 4.088, 13.581], [8.998, 6.343, 12.04]]}, "run_times": ["melt and quench of 2 cells with the learned potential PET-MAD, 64 runs (166 atoms): 2,977 to 4,756 s each on 4 vCPUs (AMD EPYC, Intel Xeon).", "r²SCAN relaxation, 128 runs (166 atoms): 106 to 1,069 s each on 16 vCPUs (AMD EPYC, Intel Xeon).", "HSE06 single point, 4 runs (166 atoms): 467 to 502 s each on 16 vCPUs (AMD EPYC)."]}